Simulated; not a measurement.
{"formula": "Ba5(AsO4)2(SO4)S", "space_group": "Pm", "property": "Bader charges", "method": {"name": "r²SCAN, with Bader's analysis of the density", "program": "our DFT code", "known_error": "In our tests on over 100 crystals, our DFT code's and VASP's mean charges of an element differed by 0.01 e in the median, and by about 0.3 e at most, in perchlorates, where our DFT code's match a calculation with all the electrons."}, "notes": ["Sites are numbered by element in the order of the structure's list, and are given only where an element's atoms differ by 0.05 e or more.", "A Bader charge is not an oxidation state: in a salt it's usually smaller, and in an alloy it also counts how the atoms share the space.", "Our own script averages the atoms' charges, and gives any maximum of the density on a bond between two like atoms of a non-metal or metalloid to those atoms.", "The remaining notes are on the crystal's structure and ground state.", "The gap in r²SCAN is typically 20 to 30% too narrow, by our tests."], "structure": {"cell": {"a": 10.541, "b": 7.735, "c": 10.565, "beta": 119.77}, "sites": [["Ba", "1a", 0, 0, 0], ["Ba", "1a", 0.2151, 0, 0.4712], ["Ba", "1a", 0.463, 0, 0.2425], ["Ba", "1b", 0.2358, 0.5, 0.0109], ["Ba", "1b", 0.462, 0.5, 0.4745], ["Ba", "1b", 0.9797, 0.5, 0.2204], ["Ba", "2c", 0.5622, 0.252, 0.9148], ["Ba", "2c", 0.892, 0.2477, 0.5729], ["As", "1a", 0.2636, 0, 0.8573], ["As", "1a", 0.8141, 0, 0.201], ["As", "1b", 0.6473, 0.5, 0.2804], ["As", "1b", 0.8492, 0.5, 0.8233], ["S", "1a", 0.6066, 0, 0.6574], ["S", "1b", 0.1924, 0.5, 0.6194], ["S", "2c", 0.2289, 0.25, 0.2476], ["O", "1a", 0.0802, 0, 0.7445], ["O", "1a", 0.3555, 0, 0.7626], ["O", "1a", 0.6288, 0, 0.1183], ["O", "1a", 0.6953, 0, 0.8196], ["O", "1a", 0.7046, 0, 0.5936], ["O", "1a", 0.8978, 0, 0.386], ["O", "1b", 0.118, 0.5, 0.7082], ["O", "1b", 0.3539, 0.5, 0.7161], ["O", "1b", 0.5705, 0.5, 0.0964], ["O", "1b", 0.7383, 0.5, 0.8968], ["O", "1b", 0.7522, 0.5, 0.6382], ["O", "1b", 0.8333, 0.5, 0.3671], ["O", "2c", 0.1464, 0.3433, 0.5269], ["O", "2c", 0.3193, 0.1779, 0.9646], ["O", "2c", 0.5135, 0.1567, 0.6105], ["O", "2c", 0.5981, 0.3218, 0.3386], ["O", "2c", 0.8579, 0.1772, 0.137], ["O", "2c", 0.9577, 0.3229, 0.8715]], "relaxed_in": "r²SCAN", "starting_structure": "a calculated one from the Materials Project"}, "values": {"mean_charges_e": {"Ba": 1.63, "As": 2.77, "S": 1.32, "O": -1.36}, "charges_of_unlike_sites_e": {"Ba1": 1.62, "Ba2": 1.62, "Ba3": 1.61, "Ba4": 1.62, "Ba5": 1.61, "Ba6": 1.62, "Ba7": 1.66, "Ba8": 1.66, "S1": 4.06, "S2": 4.06, "S3": -1.42, "O1": -1.32, "O2": -1.32, "O3": -1.32, "O4": -1.46, "O5": -1.46, "O6": -1.32, "O7": -1.45, "O8": -1.46, "O9": -1.32, "O10": -1.32, "O11": -1.32, "O12": -1.32, "O13": -1.45, "O14": -1.31, "O15": -1.45, "O16": -1.31, "O17": -1.31, "O18": -1.31}, "mean_basin_volumes_Å3": {"Ba": 24.7, "As": 8.0, "S": 17.7, "O": 16.6}}, "ground_state": {"method": "r²SCAN", "program": "our DFT code", "energy_above_hull_meV_per_atom": 16, "magnetic_order": "none"}, "run_times": {"this_property": ["Our DFT code, r²SCAN single point with Bader charges (42 atoms, 48 k-points): 51 s on 16 vCPUs (AMD EPYC)."]}}